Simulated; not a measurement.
{"formula": "BaAgAuGeS4", "space_group": "C2", "property": "band gap", "method": {"name": "HSE06, without phonons or spin–orbit coupling, but for the values that name the coupling", "program": "dft", "known_error": "In our tests on 80 compounds of Cu or Ag, HSE06 missed the measured gap by 0.35 eV on average, and was usually too narrow."}, "notes": ["The change that spin–orbit coupling makes to the gap is from HSE06 made self-consistent with it.", "Coordinates of k are in the reciprocal axes of the conventional cell."], "structure": {"cell": {"a": 9.522, "b": 8.074, "c": 6.59, "beta": 130.75}, "sites": [["Ag", "2a", 0, 0, 0], ["Ba", "2b", 0, 0.3073, 0.5], ["Au", "2a", 0, 0.6407, 0], ["Ge", "2b", 0, 0.8124, 0.5], ["S", "4c", 0.1765, 0.6514, 0.8682], ["S", "4c", 0.1816, 0.9718, 0.486]], "relaxed_in": "r²SCAN+rVV10", "starting_structure": "a calculated one from the Open Quantum Materials Database"}, "values": {"band_gap_eV": 1.5, "gap_type": "direct", "valence_top_at": "zone-boundary point k = (0, 1, 0)", "conduction_bottom_at": "zone-boundary point k = (0, 1, 0)", "least_direct_gap_eV": 1.5, "band_gap_with_spin_orbit_eV": 1.48, "least_direct_gap_with_spin_orbit_eV": 1.48}, "ground_state": {"method": "r²SCAN+rVV10", "program": "dft", "energy_above_hull_meV_per_atom": 10, "band_gap_eV": 0.9, "band_gap_with_spin_orbit_eV": 0.89, "magnetic_order": "none"}, "run_times": {"this_property": ["HSE06 single point with band energies, 2 runs (8 atoms): 18 s (3×3×3 k-mesh, bands at 1 k-point) and 37 s (100 k-points, bands at 2 k-points) on 16 vCPUs (AMD EPYC).", "HSE06+SOC single point with band energies (8 atoms, 3×3×3 k-mesh, bands at 1 k-point): 1.9 min on 16 vCPUs (AMD EPYC).", "Together these used 46 vCPU-minutes."]}}